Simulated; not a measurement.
{"material": "amorphous SiO₂/largely crystalline HfO₂ with an oxide layer of 75% Mg and 25% B", "family": "dipole layers between amorphous silica and largely crystalline hafnia", "design": {"dopant": "Mg", "codopant": "B", "share": 25}, "added_cations_1e14_per_cm2": {"B": 1.81, "Mg": 5.44}, "method": "Learned potentials made this structure. NEP89 quenched the two films, and PET-MAD relaxed them, and then, with every mass set to 25 u, melted the middle of the stack at 5000 K, held it at 3200 K for 4.5 ps, cooled it to 1400 K in 9 ps and then to 100 K, and relaxed it. r²SCAN at 500 eV (PAW, Γ point, dipole correction) then relaxed it for up to 12 steps, towards 0.12 eV/Å. Atoms tagged 0 stayed where the potentials put them, and those tagged 2 moved as one body. The undoped stacks' and crystalline oxides' values were calculated beforehand in the DFT code, with the same PAW files. A threshold shift is the vacuum step of a blank, which is the same stack with a layer of HfO₂, less this stack's.", "check_against_measurements": "This method missed its check: for six elements, differences between mean shifts were 0.32 V off, where 0.25 was allowed and predicting no change gives 0.44. That supports a large change's direction, and not its size. The other quantities are unchecked.", "limits": "There is no silicon channel, gate metal or fixed charge, and the layer was put at the interface by hand. The potentials have no explicit long-range electrostatics. PET-MAD's energies favour large dipoles more than r²SCAN's do, so it probably exaggerates differences between layers. The slab's free faces can set its gap. The melt's height is fixed by an assumed volume for each oxide, which the added thickness mostly repeats.", "note": "This is one small glass. Its step scatters from glass to glass by 0.6 to 1.2 V, depending on the layer, so only the mean of many is a prediction. A state's shares are as the DFT code divides it among the atoms, and another division would give other shares.", "zero_of_the_shifts": "The blank only adds HfO₂ to HfO₂, which should shift nothing, yet its vacuum step lies 0.26 ± 0.05 V from that of the stack with no layer, for an unknown cause. So the zero of these shifts is unsure by about that much, and those from the blank were mostly more negative than the measured ones. This layer's mean shift is negative from the blank and positive from the stack with no layer, so the calculation doesn't show which way it moves a threshold.", "threshold_shift_of_all_cells_V": {"mean": -0.248, "standard_error": 0.075, "cells": 127, "mean_from_the_stack_with_no_layer": 0.017}, "r2SCAN": {"vacuum_step_hafnia_less_silica_eV": -2.654, "slab_gap_eV": 2.985, "highest_filled_state_shares": {"Si": 0.03, "O": 0.95, "Hf": 0.0, "Mg": 0.01, "B": 0.0}, "lowest_empty_state_shares": {"Si": 0.0, "O": 0.4, "Hf": 0.59, "Mg": 0.0, "B": 0.0}, "threshold_shift_V": 1.053, "largest_force_left_eV_per_angstrom": 0.072, "dopants": {"B": {"effective_coordination_number": 3.37, "oxygen_bond_angstrom": 1.425, "share_of_its_oxygens_on_Si": 0.43, "share_of_its_oxygens_on_Hf": 0.43}, "Mg": {"effective_coordination_number": 4.37, "oxygen_bond_angstrom": 2.023, "share_of_its_oxygens_on_Si": 0.45, "share_of_its_oxygens_on_Hf": 0.55}}, "Si_O_Si_bridges": 40, "oxygens_on_one_Si": 16, "O_O_bonds": 0}, "structure_from_the_learned_potentials": {"cell_angstrom": [10.5, 10.5, 28.0], "elements": "Si Si Si Si O Si O O O O O O O O Si O Si O O O O Si Si O Si O Si Si O Si O Si O O Si O O Si Si O Si O O O Si O Si O O O O O O O O Si O O O Si O O O O O O Si O O O Si O O O O Hf Hf Hf O O Hf O Hf O Hf O O Hf O O Hf Hf O O Hf Hf O O Hf Hf O O O O Hf O O Hf O Hf O O Hf O O O O O O O Hf O O O O Hf Hf O O O O O Hf Hf O O O O O O O O Hf Hf Mg O O O O Mg Mg Mg O O O Mg Mg O O B B", "tags": "10110101010010101001100110010000001010010001110011011111001011010101111012222222211112211112212111111122111221212121221211121121221112221212222211111111111111111", "positions_angstrom": [[6.028, 10.407, 12.836], [0.029, 0.477, 6.127], [4.799, 1.368, 10.653], [2.185, 2.248, 9.841], [0.359, 4.674, 5.488], [10.095, 3.467, 10.636], [9.82, 3.483, 7.51], [8.872, 1.15, 11.902], [0.684, 6.24, 7.697], [7.098, 9.676, 11.88], [0.181, 1.954, 5.475], [3.672, 9.9, 7.779], [1.38, 8.35, 12.058], [10.15, 7.222, 5.498], [4.467, 3.912, 9.398], [7.643, 7.976, 5.576], [10.358, 5.986, 9.073], [6.54, 6.491, 7.375], [8.519, 3.264, 5.207], [3.444, 9.113, 10.504], [2.145, 2.94, 16.685], [5.299, 6.483, 8.386], [2.772, 0.63, 7.177], [9.781, 3.643, 12.194], [8.503, 10.232, 11.275], [7.267, 3.893, 7.429], [9.726, 9.904, 8.648], [2.541, 6.798, 15.873], [4.418, 3.445, 7.878], [9.18, 8.419, 6.003], [9.658, 9.838, 5.327], [4.358, 3.107, 6.308], [4.987, 6.878, 5.296], [2.139, 1.494, 8.406], [10.44, 6.006, 15.151], [1.559, 10.446, 6.335], [4.927, 9.393, 13.396], [0.732, 6.16, 6.067], [6.57, 6.749, 5.786], [5.236, 8.025, 8.933], [3.713, 6.039, 5.958], [9.44, 8.628, 7.622], [3.912, 6.239, 7.562], [5.34, 2.83, 10.224], [4.344, 9.376, 9.233], [1.832, 7.92, 16.843], [8.556, 4.02, 8.384], [9.779, 0.637, 7.571], [5.285, 0.21, 9.639], [10.419, 7.227, 10.071], [2.232, 6.563, 5.566], [0.693, 2.272, 10.437], [5.23, 5.343, 9.546], [9.611, 9.116, 11.762], [8.697, 3.225, 9.788], [0.387, 8.546, 10.835], [7.074, 5.351, 5.136], [8.817, 5.601, 8.707], [9.93, 4.459, 14.931], [9.993, 3.36, 5.898], [0.361, 4.741, 9.974], [3.17, 1.396, 10.824], [3.708, 4.437, 5.61], [0.525, 9.636, 9.602], [3.584, 1.677, 6.219], [1.514, 6.122, 14.797], [7.146, 3.866, 5.804], [2.902, 3.734, 9.832], [5.325, 4.276, 14.923], [8.487, 10.174, 9.658], [6.258, 5.402, 15.56], [5.812, 2.971, 5.574], [4.001, 2.798, 18.487], [0.671, 6.631, 22.811], [7.674, 6.63, 22.804], [4.174, 0.012, 21.334], [5.923, 2.676, 22.434], [7.673, 0.014, 21.335], [5.923, 4.147, 21.041], [9.425, 6.675, 20.848], [9.422, 2.676, 22.441], [6.742, 7.989, 17.527], [0.552, 9.443, 17.66], [0.668, 2.727, 18.854], [9.549, 2.177, 13.499], [5.924, 6.674, 20.848], [9.424, 4.147, 21.05], [4.14, 3.698, 16.606], [1.974, 0.306, 17.0], [3.894, 7.23, 15.257], [7.638, 9.75, 17.448], [7.674, 5.262, 21.331], [7.669, 3.824, 22.861], [9.351, 3.401, 17.076], [0.674, 5.264, 21.337], [0.751, 4.141, 17.435], [6.01, 3.018, 17.121], [9.287, 8.282, 17.423], [2.308, 1.116, 15.142], [2.471, 1.475, 18.687], [6.952, 0.589, 14.062], [5.335, 1.177, 12.168], [2.42, 1.427, 20.851], [2.422, 9.4, 21.05], [9.357, 1.726, 18.767], [0.69, 0.204, 19.233], [6.224, 0.54, 16.999], [0.671, 0.014, 21.337], [5.925, 1.424, 20.851], [5.661, 6.802, 18.724], [2.419, 6.678, 20.853], [9.456, 0.336, 17.275], [4.173, 5.262, 21.332], [9.304, 10.487, 14.263], [4.175, 6.629, 22.807], [7.807, 4.928, 16.027], [9.422, 9.398, 21.045], [4.174, 3.821, 22.859], [4.136, 0.391, 19.207], [5.924, 9.396, 21.044], [5.802, 1.64, 18.673], [7.662, 0.136, 19.235], [7.777, 5.766, 19.057], [0.673, 1.381, 22.812], [10.261, 5.967, 16.834], [9.637, 6.743, 18.73], [2.423, 2.676, 22.437], [7.538, 9.245, 15.329], [7.672, 9.072, 22.862], [0.67, 9.074, 22.862], [0.696, 5.403, 19.118], [5.572, 5.545, 17.078], [2.546, 6.881, 18.775], [2.422, 7.926, 22.438], [4.174, 9.071, 22.861], [0.673, 3.824, 22.864], [0.73, 8.014, 19.113], [7.673, 1.381, 22.811], [4.09, 5.538, 19.282], [4.172, 1.379, 22.806], [2.423, 4.148, 21.048], [9.422, 1.427, 20.854], [5.924, 7.924, 22.434], [9.422, 7.925, 22.434], [6.228, 2.01, 15.388], [6.609, 6.759, 14.813], [9.738, 7.319, 14.572], [4.104, 8.012, 18.625], [4.133, 1.995, 15.376], [3.078, 9.246, 12.397], [0.216, 9.037, 13.582], [5.406, 8.254, 14.868], [0.832, 2.03, 14.26], [2.051, 9.992, 14.082], [7.639, 2.67, 19.055], [7.428, 4.19, 17.872], [8.184, 7.445, 15.746], [8.221, 2.782, 14.963], [2.647, 5.526, 17.022], [8.023, 10.251, 14.538], [8.8, 3.862, 15.687]]}, "structure_after_r2SCAN": {"cell_angstrom": [10.5, 10.5, 28.0], "elements": "Si Si Si Si O Si O O O O O O O O Si O Si O O O O Si Si O Si O Si Si O Si O Si O O Si O O Si Si O Si O O O Si O Si O O O O O O O O Si O O O Si O O O O O O Si O O O Si O O O O Hf Hf Hf O O Hf O Hf O Hf O O Hf O O Hf Hf O O Hf Hf O O Hf Hf O O O O Hf O O Hf O Hf O O Hf O O O O O O O Hf O O O O Hf Hf O O O O O Hf Hf O O O O O O O O Hf Hf Mg O O O O Mg Mg Mg O O O Mg Mg O O B B", "tags": "10110101010010101001100110010000001010010001110011011111001011010101111012222222211112211112212111111122111221212121221211121121221112221212222211111111111111111", "positions_angstrom": [[5.994, 10.235, 12.784], [0.029, 0.477, 6.127], [4.781, 1.334, 10.672], [2.186, 2.238, 9.841], [0.359, 4.674, 5.488], [10.096, 3.452, 10.638], [9.82, 3.483, 7.51], [8.797, 1.058, 11.907], [0.684, 6.24, 7.697], [7.071, 9.538, 11.816], [0.181, 1.954, 5.475], [3.672, 9.9, 7.779], [1.359, 8.227, 12.018], [10.15, 7.222, 5.498], [4.473, 3.894, 9.403], [7.643, 7.976, 5.576], [10.355, 5.97, 9.061], [6.54, 6.491, 7.375], [8.519, 3.264, 5.207], [3.409, 9.09, 10.473], [2.13, 2.628, 16.694], [5.299, 6.483, 8.386], [2.772, 0.63, 7.177], [9.796, 3.552, 12.215], [8.472, 10.14, 11.252], [7.267, 3.893, 7.429], [9.726, 9.904, 8.648], [2.533, 6.492, 15.809], [4.418, 3.445, 7.878], [9.18, 8.419, 6.003], [9.658, 9.838, 5.327], [4.358, 3.107, 6.308], [4.987, 6.878, 5.296], [2.139, 1.494, 8.406], [10.434, 5.707, 15.111], [1.559, 10.446, 6.335], [4.903, 9.181, 13.305], [0.732, 6.16, 6.067], [6.57, 6.749, 5.786], [5.235, 8.019, 8.942], [3.713, 6.039, 5.958], [9.44, 8.628, 7.622], [3.912, 6.239, 7.562], [5.32, 2.803, 10.258], [4.335, 9.365, 9.22], [1.818, 7.601, 16.792], [8.556, 4.02, 8.384], [9.779, 0.637, 7.571], [5.274, 0.187, 9.651], [10.366, 7.226, 10.032], [2.232, 6.563, 5.566], [0.689, 2.257, 10.432], [5.237, 5.328, 9.54], [9.609, 9.061, 11.746], [8.696, 3.229, 9.796], [0.38, 8.511, 10.799], [7.074, 5.351, 5.136], [8.817, 5.601, 8.707], [9.916, 4.152, 14.925], [9.993, 3.36, 5.898], [0.351, 4.745, 10.001], [3.156, 1.38, 10.836], [3.708, 4.437, 5.61], [0.522, 9.641, 9.609], [3.584, 1.677, 6.219], [1.503, 5.798, 14.752], [7.146, 3.866, 5.804], [2.905, 3.722, 9.839], [5.365, 3.907, 14.902], [8.47, 10.136, 9.643], [6.244, 5.091, 15.512], [5.812, 2.971, 5.574], [3.984, 2.463, 18.461], [0.64, 6.289, 22.76], [7.643, 6.288, 22.752], [4.143, -0.33, 21.282], [5.892, 2.334, 22.382], [7.642, -0.328, 21.284], [5.892, 3.805, 20.99], [9.394, 6.333, 20.797], [9.391, 2.334, 22.389], [6.728, 7.668, 17.498], [0.524, 9.12, 17.601], [0.63, 2.396, 18.812], [9.548, 2.042, 13.463], [5.893, 6.332, 20.797], [9.393, 3.805, 20.998], [4.126, 3.409, 16.607], [1.933, -0.0, 16.962], [3.869, 6.947, 15.171], [7.598, 9.438, 17.37], [7.643, 4.919, 21.279], [7.638, 3.482, 22.81], [9.308, 3.1, 17.057], [0.643, 4.921, 21.285], [0.711, 3.813, 17.396], [5.998, 2.73, 17.128], [9.256, 7.959, 17.376], [2.286, 0.863, 15.122], [2.443, 1.15, 18.635], [6.909, 0.34, 14.049], [5.315, 1.051, 12.183], [2.389, 1.085, 20.8], [2.391, 9.058, 20.998], [9.332, 1.38, 18.725], [0.657, -0.137, 19.187], [6.197, 0.244, 16.953], [0.64, -0.328, 21.285], [5.894, 1.082, 20.799], [5.641, 6.467, 18.667], [2.388, 6.336, 20.801], [9.431, 0.011, 17.224], [4.142, 4.92, 21.281], [9.27, 10.267, 14.236], [4.144, 6.286, 22.755], [7.794, 4.662, 16.026], [9.391, 9.056, 20.993], [4.143, 3.479, 22.808], [4.101, 0.059, 19.16], [5.893, 9.054, 20.993], [5.778, 1.306, 18.626], [7.637, -0.222, 19.184], [7.745, 5.43, 19.02], [0.642, 1.039, 22.76], [10.267, 5.662, 16.799], [9.613, 6.43, 18.67], [2.392, 2.334, 22.385], [7.525, 8.96, 15.258], [7.641, 8.73, 22.81], [0.639, 8.732, 22.81], [0.664, 5.07, 19.072], [5.507, 5.257, 17.002], [2.524, 6.555, 18.718], [2.391, 7.584, 22.386], [4.143, 8.729, 22.809], [0.642, 3.482, 22.812], [0.704, 7.68, 19.056], [7.642, 1.039, 22.759], [4.062, 5.196, 19.216], [4.141, 1.037, 22.754], [2.392, 3.806, 20.996], [9.392, 1.085, 20.803], [5.892, 7.582, 22.382], [9.391, 7.583, 22.383], [6.192, 1.806, 15.308], [6.575, 6.445, 14.751], [9.73, 7.021, 14.543], [4.083, 7.68, 18.601], [4.112, 1.713, 15.377], [3.065, 9.072, 12.356], [0.188, 8.846, 13.552], [5.376, 7.94, 14.691], [0.823, 1.788, 14.229], [2.039, 9.738, 14.089], [7.622, 2.324, 19.043], [7.449, 3.843, 17.856], [8.149, 7.149, 15.667], [8.182, 2.529, 14.938], [2.652, 5.223, 16.958], [7.991, 10.01, 14.496], [8.762, 3.583, 15.675]]}, "run_times": ["melt and quench of 2 cells with the learned potential PET-MAD, 64 runs (161 atoms): 2,740 to 5,607 s each on 4 vCPUs (AMD EPYC, Intel Xeon).", "r²SCAN relaxation, 128 runs (161 atoms): 110 to 922 s each on 16 vCPUs (AMD EPYC, Intel Xeon).", "HSE06 single point, 4 runs (161 atoms): 529 to 701 s each on 16 vCPUs (AMD EPYC, Intel Xeon)."]}